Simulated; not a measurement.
{"formula": "MnInAlSe4", "space_group": "I-4", "property": "electronic permittivity and Born charges", "method": {"name": "HSE06 perturbation theory, with the ions held, on the structure from r²SCAN+rVV10, in its magnetic order and averaged over that order's domains", "program": "dft", "known_error": "In our tests of HSE06 on 15 magnetic insulators, beside four in which it gave no value or didn't finish, the electronic permittivity was typically 6% from the measured one, and no crystal's mean error was much over 10%, except in two compounds of Eu, whose values were 20 and 51% too high."}, "notes": ["The indices and the reflectance, at normal incidence, hold well below the gap and above the vibrations, and the polarisability is by Clausius and Mossotti's relation. A single permittivity is a mean over directions, and the single index and the reflectance follow from the mean electronic permittivity. The principal indices are listed lowest first, and the birefringence is their spread.", "Tensors have x along a and y in the plane of a and b, and a Born tensor is that of the atom at its site's listed position, with a row for each direction of the field.", "The structure's stability wasn't tested in HSE06.", "The remaining notes are on the crystal's structure and ground state.", "Without a U, the gap in r²SCAN+rVV10 of a compound with moments on an open d shell can be several times too narrow.", "r²SCAN+rVV10 can choose the wrong magnetic order, or give one to a crystal that really has none."], "values": {"electronic_permittivity": 5.75, "refractive_index": 2.4, "principal_refractive_indices": [2.396, 2.396, 2.4], "birefringence": 0.005, "reflectance_below_the_gap": 0.169, "electronic_polarisability_Å3_per_formula_unit": 27.1, "electronic_permittivity_tensor": [[5.74, 0, 0], [0, 5.74, 0], [0, 0, 5.76]], "born_charges_e": [{"site": "Mn", "mean": 1.93, "tensor": [[2.05, -0.27, 0], [0.27, 2.05, 0], [0, 0, 1.71]]}, {"site": "In", "mean": 2.81, "tensor": [[2.84, 0.36, 0], [-0.36, 2.84, 0], [0, 0, 2.75]]}, {"site": "Al", "mean": 2.47, "tensor": [[2.3, -0.41, 0], [0.41, 2.3, 0], [0, 0, 2.81]]}, {"site": "Se", "mean": -1.8, "tensor": [[-1.88, -0.27, 0.4], [-0.43, -1.71, -0.44], [0.49, -0.47, -1.82]]}]}, "structure": {"cell": {"a": 5.818, "c": 10.932}, "sites": [["Mn", "2a", 0, 0, 0], ["In", "2b", 0, 0, 0.5], ["Al", "2c", 0, 0.5, 0.25], ["Se", "8g", 0.2473, 0.2433, 0.1401]], "relaxed_in": "r²SCAN+rVV10", "starting_structure": "a calculated one, made by putting other elements into a structure from the Materials Project or the Crystallography Open Database and relaxing it with the learned potential PET-OMat"}, "ground_state": {"method": "r²SCAN+rVV10", "program": "dft", "energy_above_hull_meV_per_atom": 0, "magnetic_order": "antiferromagnetic"}, "run_times": {"this_property": ["HSE06 single point (14 atoms, 18 k-points, spin-polarised): 60 s on 16 vCPUs (AMD EPYC).", "HSE06 DFPT permittivity and Born charges with their ground state (14 atoms, 18 k-points, further k-points of its own for the field's response, spin-polarised): 19 min on 32 vCPUs (AMD EPYC).", "Together these used 10 vCPU-hours."]}}